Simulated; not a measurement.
{"formula": "CrFeSb", "space_group": "F-43m", "property": "magnetocrystalline anisotropy and orbital moments", "method": {"name": "r²SCAN with spin–orbit coupling, by second variation with a local stand-in for r²SCAN's exchange–correlation kernel in the spins' response", "program": "dft", "known_error": "We haven't tested its orbital moments against measurements."}, "notes": ["Orbital moments are means over a site's atoms, within atomic spheres, in second variation, and positive where parallel to the atom's spin.", "The finest k-mesh has 729 points, with 43 empty bands and a smearing of 0.1 eV.", "The remaining notes are on the crystal's structure and ground state.", "r²SCAN puts the magnetic metals Cr, Fe and Co too low in energy beside many of their compounds, so one that has been made can seem unstable, most of all where that element is among its competing phases.", "r²SCAN can give a metal moments that are too large, or that the real one lacks, and can choose the wrong order.", "r²SCAN's large moments on Cr made several metals' volumes over 5% too large in our tests."], "structure": {"cell": {"a": 6.032}, "sites": [["Cr", "4a", 0, 0, 0], ["Fe", "4c", 0.25, 0.25, 0.25], ["Sb", "4b", 0.5, 0.5, 0.5]], "relaxed_in": "r²SCAN", "starting_structure": "a calculated one from the Open Quantum Materials Database"}, "values": {"anisotropy_constant_MJ_per_m3": null, "spin_magnetisation_T": 0.23, "orbital_moments_μB": {"spins along a": {"Cr": -0.007, "Fe": 0.065}}}, "ground_state": {"method": "r²SCAN", "program": "dft", "energy_above_hull_meV_per_atom": 182, "magnetic_order": "ferrimagnetic"}, "notes_on_the_results": {"notes": ["In the calculated order, spins are opposed in all of the Cr–Fe pairs at 2.61 Å. The real crystal's pattern can be another.", "Spin–orbit coupling is added to the collinear state by second variation. In r²SCAN the spin moments within atomic spheres are Cr 3.41, Fe −2.58, Sb −0.05 μB.", "The crystal and its order are cubic, so to second order in the coupling no direction is favoured. The fourth-order constant that is left isn't calculated. In a metal it is usually some hundredths of a MJ/m³, but can be much more where an atom has a large orbital moment."]}, "run_times": {"this_property": ["r²SCAN single point with force-theorem magnetic anisotropy (3 atoms, 9×9×9 k-mesh, spin-polarised): 34 s on 4 vCPUs (Intel Xeon)."]}}